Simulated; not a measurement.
{"material": "amorphous SiO₂/largely crystalline HfO₂ with an oxide layer of 50% La and 50% Mo", "family": "dipole layers between amorphous silica and largely crystalline hafnia", "design": {"dopant": "La", "codopant": "Mo", "share": 50}, "added_cations_1e14_per_cm2": {"La": 3.63, "Mo": 3.63}, "method": "Learned potentials made this structure. NEP89 quenched the two films, and PET-MAD relaxed them, and then, with every mass set to 25 u, melted the middle of the stack at 5000 K, held it at 3200 K for 4.5 ps, cooled it to 1400 K in 9 ps and then to 100 K, and relaxed it. r²SCAN at 500 eV (PAW, Γ point, dipole correction) then relaxed it for up to 12 steps, towards 0.12 eV/Å. Atoms tagged 0 stayed where the potentials put them, and those tagged 2 moved as one body. The undoped stacks' and crystalline oxides' values were calculated beforehand in the DFT code, with the same PAW files. A threshold shift is the vacuum step of a blank, which is the same stack with a layer of HfO₂, less this stack's.", "check_against_measurements": "This method missed its check: for six elements, differences between mean shifts were 0.32 V off, where 0.25 was allowed and predicting no change gives 0.44. That supports a large change's direction, and not its size. The other quantities are unchecked. No measured shift was compared for Mo.", "limits": "There is no silicon channel, gate metal or fixed charge, and the layer was put at the interface by hand. The potentials have no explicit long-range electrostatics. PET-MAD's energies favour large dipoles more than r²SCAN's do, so it probably exaggerates differences between layers. The slab's free faces can set its gap. The melt's height is fixed by an assumed volume for each oxide, which the added thickness mostly repeats.", "note": "This is one small glass. Its step scatters from glass to glass by 0.6 to 1.2 V, depending on the layer, so only the mean of many is a prediction. A state's shares are as the DFT code divides it among the atoms, and another division would give other shares.", "zero_of_the_shifts": "The blank only adds HfO₂ to HfO₂, which should shift nothing, yet its vacuum step lies 0.26 ± 0.05 V from that of the stack with no layer, for an unknown cause. So the zero of these shifts is unsure by about that much, and those from the blank were mostly more negative than the measured ones.", "threshold_shift_of_all_cells_V": {"mean": -0.446, "standard_error": 0.066, "cells": 127, "mean_from_the_stack_with_no_layer": -0.179}, "r2SCAN": {"vacuum_step_hafnia_less_silica_eV": -1.081, "slab_gap_eV": 2.778, "highest_filled_state_shares": {"O": 0.95, "Si": 0.0, "Hf": 0.04, "La": 0.0, "Mo": 0.0}, "lowest_empty_state_shares": {"O": 0.38, "Si": 0.0, "Hf": 0.01, "La": 0.03, "Mo": 0.57}, "threshold_shift_V": -0.27, "largest_force_left_eV_per_angstrom": 2.555, "dopants": {"La": {"effective_coordination_number": 5.5, "oxygen_bond_angstrom": 2.433, "share_of_its_oxygens_on_Si": 0.4, "share_of_its_oxygens_on_Hf": 0.3}, "Mo": {"effective_coordination_number": 4.05, "oxygen_bond_angstrom": 1.794, "share_of_its_oxygens_on_Si": 0.17, "share_of_its_oxygens_on_Hf": 0.33}}, "Si_O_Si_bridges": 43, "oxygens_on_one_Si": 10, "O_O_bonds": 0}, "structure_from_the_learned_potentials": {"cell_angstrom": [10.5, 10.5, 30.0], "elements": "O O O O Si O O Si O Si O Si O O O O O Si Si O O Si Si Si O Si O O O Si O O O Si Si O O O Si O Si O O Si O Si O O Si O O O O O Si O O O O O O Si O Si Si O O O Si O O Si O O Hf O O O O O Hf O Hf Hf O O O Hf Hf O Hf Hf O O Hf Hf O O O O O O O O O Hf O O Hf Hf O O O O O O O Hf O O O Hf Hf Hf O Hf Hf O O O Hf O O O Hf O O O Hf O Hf O Hf O La O O O O O O Mo O O O Mo O O O O O O La La Mo O La Mo O O", "tags": "11101010110011101010101001111111010100000111000000000001100111001111000111221212221211212222211111112212122121221211212111211122221221122111212211111111111111111111111111", "positions_angstrom": [[2.688, 5.613, 11.735], [7.574, 8.006, 9.855], [0.412, 1.291, 14.555], [5.884, 2.443, 5.542], [10.13, 0.733, 13.284], [0.564, 1.267, 5.457], [5.8, 3.666, 14.054], [8.22, 1.629, 8.342], [9.16, 6.13, 9.285], [3.058, 5.974, 10.204], [4.979, 0.571, 7.307], [3.121, 4.092, 7.725], [6.627, 8.09, 12.428], [0.548, 9.033, 9.958], [1.431, 7.894, 12.229], [8.508, 2.124, 5.302], [9.266, 8.37, 11.771], [9.2, 8.319, 5.919], [1.647, 8.308, 9.025], [8.0, 7.351, 5.313], [5.522, 0.786, 9.933], [5.835, 0.018, 8.56], [7.815, 7.674, 11.441], [1.862, 1.843, 8.819], [3.276, 1.653, 5.673], [4.358, 8.032, 8.98], [8.476, 1.722, 9.912], [3.34, 4.759, 9.196], [8.015, 6.033, 11.592], [1.391, 6.277, 12.52], [9.442, 3.9, 10.56], [1.801, 6.776, 9.552], [7.012, 6.582, 7.59], [9.323, 5.466, 10.764], [3.934, 6.487, 6.212], [3.098, 9.015, 9.251], [9.583, 1.3, 7.539], [5.411, 6.386, 5.517], [4.66, 1.943, 6.492], [0.157, 7.94, 5.27], [6.974, 6.236, 5.989], [0.522, 10.249, 12.346], [3.107, 1.695, 9.813], [9.76, 2.339, 10.676], [1.915, 0.639, 7.728], [9.534, 1.0, 5.935], [1.792, 3.168, 7.857], [2.84, 7.321, 5.353], [8.152, 7.243, 8.55], [7.395, 0.229, 8.154], [2.162, 9.77, 5.467], [4.149, 7.168, 7.653], [7.429, 4.682, 5.671], [3.195, 5.057, 6.437], [1.643, 8.293, 5.85], [3.849, 10.403, 11.808], [4.375, 6.974, 10.227], [9.048, 9.944, 5.668], [7.467, 2.858, 7.584], [7.287, 9.926, 17.442], [9.37, 9.033, 16.203], [3.737, 4.112, 17.111], [4.41, 3.12, 7.581], [1.981, 0.748, 6.082], [4.208, 1.107, 10.823], [0.599, 1.921, 9.862], [5.618, 8.948, 8.719], [7.208, 2.196, 17.057], [7.337, 3.072, 5.976], [9.196, 7.953, 7.522], [1.437, 8.235, 7.447], [0.296, 8.868, 11.567], [7.423, 8.81, 21.108], [0.464, 8.838, 21.096], [2.21, 0.663, 24.302], [0.457, 7.061, 24.726], [3.917, 0.775, 20.772], [2.213, 9.909, 22.718], [7.307, 0.645, 20.266], [5.71, 9.917, 22.714], [9.209, 0.664, 24.3], [5.71, 7.39, 22.915], [9.142, 10.191, 20.599], [5.71, 0.666, 24.299], [5.808, 3.303, 19.147], [6.685, 8.474, 15.184], [5.71, 2.14, 22.909], [7.112, 4.214, 17.679], [7.461, 8.503, 23.198], [7.46, 4.621, 24.671], [5.71, 5.916, 24.303], [0.461, 3.249, 23.2], [3.961, 4.62, 24.675], [0.579, 3.593, 20.628], [7.558, 7.459, 19.522], [0.101, 2.332, 19.058], [5.263, 4.622, 16.726], [2.111, 8.95, 19.089], [3.171, 4.127, 18.716], [2.081, 1.357, 18.985], [0.46, 4.619, 24.671], [9.21, 7.385, 22.905], [9.199, 8.763, 19.223], [7.463, 7.063, 24.725], [4.156, 6.059, 20.544], [7.461, 3.253, 23.197], [2.21, 7.382, 22.912], [9.294, 6.322, 19.022], [3.959, 8.501, 23.202], [9.191, 4.888, 20.578], [7.46, 9.871, 24.673], [0.458, 9.868, 24.669], [7.533, 3.623, 21.148], [2.21, 2.132, 22.91], [0.288, 0.87, 20.678], [3.852, 8.766, 21.036], [3.958, 7.062, 24.73], [5.881, 4.747, 20.606], [9.211, 2.135, 22.911], [8.069, 5.03, 16.138], [3.92, 3.5, 21.036], [2.33, 4.958, 20.527], [3.959, 3.252, 23.2], [3.752, 7.617, 19.301], [7.543, 6.15, 21.017], [2.082, 10.331, 20.578], [2.21, 5.912, 24.304], [5.709, 4.668, 22.716], [3.959, 1.812, 24.726], [3.961, 9.87, 24.675], [4.02, 2.234, 19.287], [7.459, 1.814, 24.724], [9.208, 9.912, 22.715], [2.073, 6.401, 19.094], [5.572, 9.992, 20.589], [9.211, 4.662, 22.714], [0.46, 1.81, 24.729], [0.47, 6.077, 20.96], [0.419, 7.516, 19.544], [1.161, 7.05, 16.497], [9.21, 5.915, 24.297], [8.968, 3.712, 18.862], [0.461, 8.498, 23.197], [2.212, 4.661, 22.719], [0.244, 5.004, 15.989], [9.698, 1.913, 12.235], [0.078, 5.782, 11.726], [8.823, 10.314, 13.771], [3.772, 2.456, 17.082], [5.684, 8.418, 19.233], [9.132, 0.949, 18.72], [2.822, 7.199, 15.745], [4.638, 2.39, 11.793], [0.621, 2.863, 17.173], [6.53, 5.786, 18.809], [4.826, 2.273, 13.622], [5.567, 0.746, 14.056], [3.84, 7.354, 17.197], [2.775, 8.894, 15.191], [5.388, 0.681, 18.754], [2.667, 4.918, 16.211], [1.393, 5.986, 14.095], [4.678, 8.99, 13.347], [6.508, 5.934, 14.706], [8.423, 8.789, 14.82], [4.176, 6.781, 14.485], [1.925, 1.199, 16.217], [7.239, 0.887, 18.253], [3.255, 2.27, 14.377], [8.844, 7.153, 14.318]]}, "structure_after_r2SCAN": {"cell_angstrom": [10.5, 10.5, 30.0], "elements": "O O O O Si O O Si O Si O Si O O O O O Si Si O O Si Si Si O Si O O O Si O O O Si Si O O O Si O Si O O Si O Si O O Si O O O O O Si O O O O O O Si O Si Si O O O Si O O Si O O Hf O O O O O Hf O Hf Hf O O O Hf Hf O Hf Hf O O Hf Hf O O O O O O O O O Hf O O Hf Hf O O O O O O O Hf O O O Hf Hf Hf O Hf Hf O O O Hf O O O Hf O O O Hf O Hf O Hf O La O O O O O O Mo O O O Mo O O O O O O La La Mo O La Mo O O", "tags": "11101010110011101010101001111111010100000111000000000001100111001111000111221212221211212222211111112212122121221211212111211122221221122111212211111111111111111111111111", "positions_angstrom": [[2.754, 5.636, 11.696], [7.678, 8.128, 9.809], [1.186, 1.648, 14.34], [5.884, 2.443, 5.542], [10.629, 0.996, 13.341], [0.564, 1.267, 5.457], [6.243, 4.501, 13.391], [8.22, 1.629, 8.342], [9.07, 6.071, 9.25], [3.137, 5.996, 10.174], [4.979, 0.571, 7.307], [3.121, 4.092, 7.725], [6.867, 8.385, 12.372], [0.704, 9.164, 9.948], [1.462, 7.916, 12.203], [8.508, 2.124, 5.302], [9.401, 8.67, 11.685], [9.2, 8.319, 5.919], [1.741, 8.37, 9.008], [8.0, 7.351, 5.313], [5.553, 0.788, 9.936], [5.835, 0.018, 8.56], [8.019, 7.92, 11.38], [1.862, 1.843, 8.819], [3.276, 1.653, 5.673], [4.43, 8.026, 8.962], [8.535, 1.72, 9.913], [3.362, 4.764, 9.178], [8.174, 6.279, 11.666], [1.412, 6.289, 12.396], [9.282, 3.923, 10.674], [1.907, 6.844, 9.531], [7.012, 6.582, 7.59], [9.323, 5.504, 10.744], [3.934, 6.487, 6.212], [3.205, 9.056, 9.231], [9.583, 1.3, 7.539], [5.411, 6.386, 5.517], [4.66, 1.943, 6.492], [0.157, 7.94, 5.27], [6.974, 6.236, 5.989], [0.779, 10.368, 12.356], [3.153, 1.789, 9.741], [9.783, 2.395, 10.708], [1.915, 0.639, 7.728], [9.534, 1.0, 5.935], [1.792, 3.168, 7.857], [2.84, 7.321, 5.353], [8.152, 7.243, 8.55], [7.395, 0.229, 8.154], [2.162, 9.77, 5.467], [4.149, 7.168, 7.653], [7.429, 4.682, 5.671], [3.195, 5.057, 6.437], [1.643, 8.293, 5.85], [3.956, 11.126, 12.02], [4.479, 6.956, 10.182], [9.048, 9.944, 5.668], [7.467, 2.858, 7.584], [8.234, 11.093, 16.781], [9.092, 8.665, 16.823], [4.542, 5.178, 16.755], [4.41, 3.12, 7.581], [1.981, 0.748, 6.082], [4.35, 1.49, 10.76], [0.618, 2.009, 9.868], [5.684, 8.941, 8.689], [8.136, 3.314, 16.661], [7.337, 3.072, 5.976], [9.196, 7.953, 7.522], [1.437, 8.235, 7.447], [0.469, 9.022, 11.561], [8.431, 9.945, 20.68], [1.489, 9.998, 20.721], [3.21, 1.842, 23.91], [1.458, 8.241, 24.334], [4.933, 1.901, 20.366], [3.214, 11.089, 22.325], [8.301, 1.78, 19.814], [6.711, 11.096, 22.322], [10.209, 1.844, 23.908], [6.711, 8.57, 22.523], [10.11, 11.306, 20.211], [6.71, 1.846, 23.906], [6.739, 4.415, 18.794], [6.927, 9.127, 15.098], [6.71, 3.32, 22.516], [7.922, 5.302, 17.307], [8.462, 9.683, 22.806], [8.461, 5.801, 24.279], [6.71, 7.096, 23.911], [1.462, 4.429, 22.808], [4.962, 5.8, 24.282], [1.56, 4.726, 20.237], [8.586, 8.592, 18.966], [1.053, 3.415, 18.705], [6.074, 5.666, 16.328], [3.142, 10.063, 18.718], [4.093, 5.207, 18.372], [3.049, 2.444, 18.644], [1.46, 5.799, 24.279], [10.211, 8.564, 22.513], [10.258, 9.898, 18.853], [8.464, 8.243, 24.333], [5.162, 7.174, 20.226], [8.461, 4.433, 22.805], [3.21, 8.562, 22.52], [10.385, 7.404, 18.604], [4.959, 9.681, 22.81], [10.184, 6.039, 20.172], [8.461, 11.051, 24.281], [1.459, 11.048, 24.276], [8.532, 4.776, 20.743], [3.211, 3.312, 22.518], [1.243, 2.0, 20.291], [4.871, 9.924, 20.675], [4.958, 8.242, 24.338], [6.875, 5.894, 20.226], [10.212, 3.315, 22.518], [8.798, 5.893, 15.675], [4.898, 4.626, 20.66], [3.308, 6.071, 20.175], [4.96, 4.432, 22.807], [4.786, 8.722, 19.003], [8.56, 7.31, 20.52], [3.073, 11.464, 20.191], [3.21, 7.092, 23.911], [6.71, 5.848, 22.324], [4.96, 2.992, 24.334], [4.962, 11.05, 24.283], [4.984, 3.329, 18.9], [8.459, 2.993, 24.331], [10.208, 11.092, 22.323], [3.095, 7.52, 18.778], [6.601, 11.125, 20.191], [10.211, 5.842, 22.322], [1.46, 2.99, 24.337], [1.454, 7.217, 20.626], [1.44, 8.638, 19.186], [1.928, 8.177, 16.169], [10.21, 7.095, 23.905], [9.963, 4.847, 18.413], [1.461, 9.678, 22.805], [3.213, 5.841, 22.326], [0.76, 5.976, 16.069], [9.891, 1.994, 12.266], [0.196, 5.834, 11.448], [9.444, 10.767, 14.257], [4.637, 3.538, 16.69], [6.687, 9.572, 18.829], [10.099, 2.026, 18.251], [3.648, 8.226, 15.706], [4.961, 2.93, 11.322], [1.533, 3.814, 16.812], [7.463, 6.901, 18.397], [5.227, 3.102, 13.147], [5.98, 1.691, 13.862], [4.884, 8.288, 16.968], [3.701, 9.994, 15.226], [6.4, 1.795, 18.308], [3.465, 6.079, 15.985], [1.217, 5.85, 13.892], [5.238, 9.838, 13.314], [6.983, 6.57, 14.235], [8.674, 9.293, 15.159], [4.514, 7.713, 14.146], [2.804, 2.126, 15.855], [8.224, 1.963, 17.775], [3.717, 3.342, 13.969], [9.143, 7.953, 14.174]]}, "run_times": ["melt and quench of 2 cells with the learned potential PET-MAD, 64 runs (170 atoms): 2,538 to 6,444 s each on 4 vCPUs (AMD EPYC, Intel Xeon).", "r²SCAN relaxation, 128 runs (170 atoms): 143 to 1,009 s each on 16 vCPUs (AMD EPYC, Intel Xeon).", "HSE06 single point, 4 runs (170 atoms): 505 to 1,265 s each on 16 vCPUs (AMD EPYC, Intel Xeon)."]}